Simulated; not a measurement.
{"formula": "V3O6(AsO4)", "space_group": "P-4m2", "property": "lattice thermal conductivity", "of": {"temperature_K": 300}, "method": {"name": "harmonic phonons by finite displacements in r²SCAN+rVV10", "program": "Our DFT code for the forces and phonopy 4.13 for the interpolation, with our own scripts for the force constants and sums", "known_error": "In our tests of r²SCAN, 11 of 136 crystals with a measured structure had an imaginary mode, and in 7 crystals whose lowest mode was at 20i to 73i cm⁻¹, VASP's lay within 9 cm⁻¹ of it."}, "notes": ["The remaining notes are on the crystal's structure and ground state.", "The gap in r²SCAN+rVV10 is typically 20 to 30% too narrow, by our tests."], "caution": "Some of these results are doubtful; see the notes after them.", "structure": {"cell": {"a": 6.43, "c": 4.169}, "sites": [["V", "1a", 0, 0, 0], ["V", "2g", 0, 0.5, 0.1358], ["As", "1b", 0.5, 0.5, 0], ["O", "2g", 0, 0.5, 0.7573], ["O", "4j", 0.2169, 0, 0.7646], ["O", "4k", 0.2869, 0.5, 0.2358]], "relaxed_in": "r²SCAN+rVV10", "starting_structure": "a calculated one, made by putting other elements into a structure from the Materials Project or the Crystallography Open Database and relaxing it with the learned potential PET-OMat"}, "values": {"conductivity_W_per_m_K": null}, "ground_state": {"method": "r²SCAN+rVV10", "program": "our DFT code", "energy_above_hull_meV_per_atom": 22, "magnetic_order": "none"}, "notes_on_the_results": {"notes": ["No conductivity was calculated, since the Boltzmann equation needs every phonon to be real.", "There are imaginary modes at 1 of the 6 wavevectors that were calculated. The lowest calculated mode is 66i cm⁻¹ at Γ. It has 100% of its kinetic energy on O, and moves the atoms mostly perpendicular to c. O moves furthest. So the crystal would distort at 0 K, unless zero-point motion prevents it. Heat can make such a structure stable, which harmonic phonons can't show."]}, "run_times": {"this_property": ["Our DFT code, r²SCAN+rVV10 single point (14 atoms, 128 k-points): 15 s on 4 vCPUs (AMD EPYC).", "Our DFT code, r²SCAN+rVV10 single point, 62 runs: from 7 s (14 atoms, 128 k-points) to 21 s (28 atoms, 64 k-points) on 16 vCPUs (AMD EPYC), summing to 15 min.", "Our DFT code, r²SCAN DFPT permittivity and Born charges with their ground state (14 atoms, 90 k-points, further k-points of its own for the field's response): 14 s on 16 vCPUs (AMD EPYC).", "phonopy, phonon spectrum and thermal properties from given force constants (14 atoms): 2 s on 4 vCPUs (AMD EPYC).", "phonopy, phonon density of states from given force constants (14 atoms): 2 s on 4 vCPUs (AMD EPYC).", "Together these used 4.2 vCPU-hours."]}}